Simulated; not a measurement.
{"formula": "Mg2Rh5P3", "space_group": "Cmc2_1", "property": "orbital make-up of the electronic states", "method": {"name": "r²SCAN, with Löwdin's projections of the states", "program": "our DFT code", "known_error": "In our tests on 61 crystals, our DFT code and VASP agreed within 0.05 eV on a centre and 1 point on a share nine times in ten, but another choice of orbitals often changes a share by 10 to 60% of itself, and typically moves a centre by 0.1 eV, or by 0.3 for an early metal's d and 0.7 for a metal's p."}, "notes": ["Our DFT code projects the states on free atoms' orbitals, made orthogonal by Löwdin's method, and our own script averages over energy, so counts and shares are approximate.", "A shell's centre is the mean energy of the middle 80% of its filled states, over all its element's atoms, and its marks are the means around their 10% and 90% points. Its count includes its share of the bonds, so a formally empty shell has one too.", "Energies are from the Fermi level, and states are counted down to −12 eV, or −17 for P 3p. A shell may have gaps between its marks, so its centre is a mean and needn't be a level. Weight in a distant band can pull a mark far out, and the centre too.", "Densities of states are of both spins, and are converged to about 5%, except beside narrow peaks and in dips. Those at the Fermi level are averaged over about 0.1 eV, so beside a steep edge they take in its tail.", "The rest of the states lies in shells that aren't named, such as most elements' outer s, or in no orbital, as between the atoms. Most metals' empty p shells aren't projected on, so their neighbours' counts and shares take in part of that weight."], "structure": {"cell": {"a": 3.907, "b": 23.631, "c": 6.115}, "sites": [["Mg", "4a", 0, 0.0193, 0], ["Mg", "4a", 0, 0.3289, 0.0359], ["Rh", "4a", 0, 0.0934, 0.3707], ["Rh", "4a", 0, 0.1979, 0.8503], ["Rh", "4a", 0, 0.2216, 0.2958], ["Rh", "4a", 0, 0.3774, 0.5379], ["Rh", "4a", 0, 0.4463, 0.1636], ["P", "4a", 0, 0.1061, 0.7579], ["P", "4a", 0, 0.2806, 0.5934], ["P", "4a", 0, 0.4558, 0.7836]], "relaxed_in": "r²SCAN", "starting_structure": "a calculated one from the Alexandria database"}, "values": {"filled_shells": {"Rh 4d": {"electrons_per_atom": 8.3, "centre_eV": -3.11, "lower_mark_eV": -5.9, "upper_mark_eV": -1.1}, "P 3p": {"electrons_per_atom": 3.6, "centre_eV": -5.49, "lower_mark_eV": -7.2, "upper_mark_eV": -1.6}}, "states_at_the_fermi_level_per_eV_per_atom": 0.29, "mean_states_per_eV_per_atom_in_ranges_from_the_fermi_level": {"−1.5 to 0 eV": 0.57, "−0.3 to 0 eV": 0.38, "0 to 0.3 eV": 0.31, "0 to 1.5 eV": 0.39}, "shares_at_the_fermi_level_percent": {"Rh 4d": 61, "P 3p": 24, "the rest": 15}, "states_at_the_fermi_level_per_eV_per_atom_of_its_element": {"Rh 4d": 0.36, "P 3p": 0.23}}, "ground_state": {"method": "r²SCAN", "program": "our DFT code", "energy_above_hull_meV_per_atom": 78, "magnetic_order": "none"}, "notes_on_the_results": {"notes": ["Within 1.5 eV of the Fermi level the density of states, per eV and atom and averaged over about 0.1 eV, is highest (1.06) at the lower end of that range. Within 1.5 eV of the Fermi level it is lowest (0.29) at the Fermi level."]}, "run_times": {"this_property": ["Our DFT code, r²SCAN single point with density of states (20 atoms, 486 k-points, 3,179-point k-mesh for the density of states): 4.5 min on 16 vCPUs (Intel Xeon)."]}}